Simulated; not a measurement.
{"formula": "Rb2Hg3Se4", "space_group": "Ibam", "property": "Bader charges", "method": {"name": "r²SCAN+rVV10, with Bader's analysis of the density", "program": "our DFT code", "known_error": "In our tests on over 100 crystals, our DFT code's and VASP's mean charges of an element differed by 0.01 e in the median, and by about 0.3 e at most, in perchlorates, where our DFT code's match a calculation with all the electrons."}, "notes": ["A Bader charge is not an oxidation state: in a salt it's usually smaller, and in an alloy it also counts how the atoms share the space.", "Our own script averages the atoms' charges, and gives any maximum of the density on a bond between two like atoms of a non-metal or metalloid to those atoms.", "The values leave out spin–orbit coupling.", "The remaining notes are on the crystal's structure and ground state.", "The gap in r²SCAN+rVV10 is typically 20 to 30% too narrow, by our tests."], "values": {"mean_charges_e": {"Rb": 0.82, "Hg": 0.37, "Se": -0.68}, "mean_basin_volumes_Å3": {"Rb": 28.5, "Hg": 26.2, "Se": 34.2}}, "structure": {"cell": {"a": 6.424, "b": 11.704, "c": 14.492}, "sites": [["Rb", "8j", 0.2294, 0.3804, 0], ["Hg", "4a", 0, 0, 0.25], ["Hg", "8g", 0, 0.3391, 0.25], ["Se", "16k", 0.2236, 0.1315, 0.133]], "relaxed_in": "r²SCAN+rVV10", "starting_structure": "a calculated one from the Materials Project"}, "ground_state": {"method": "r²SCAN+rVV10", "program": "our DFT code", "energy_above_hull_meV_per_atom": 0, "magnetic_order": "none"}, "run_times": {"this_property": ["Our DFT code, r²SCAN+rVV10 single point with Bader charges (18 atoms, 80 k-points): 22 s on 16 vCPUs (AMD EPYC)."]}}